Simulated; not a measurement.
{"step": "MoI3* → MoI2* + I*", "face": "tetragonal MoSi₂(110)", "about": "Part of a network of reactions for the thermal atomic layer deposition of MoSi2 on itself. The slab was cut from the crystal at rev-vdW-DF2's lattice (a = 3.215, c = 7.867 Å), and is 6.8 Å thick, with its lowest 50% of atoms held and Mo and Si outermost. In rev-vdW-DF2 its surface energy is 8% above that of the lowest face that was tried, (112), at chemical potentials midway between those of the film's equilibria with its two neighbouring solids. In rev-vdW-DF2's tests of this slab with Cl, CO and an adatom, a finer k-mesh than the energies' moved an energy of adsorption by up to 0.005 eV (0.2%), a wider cell (where the site was the same) by 0.007 eV (0.3%), and more held layers by 0.04 eV (2.1%), where the percentages are of those energies' mean size. The film is taken to be this form of the crystal, though it may grow in another, or be amorphous.", "method": "Plane-wave PAW DFT in our DFT code. rev-vdW-DF2 made the structures and vibrations, from starts that learned potentials proposed, and r²SCAN+rVV10, optB88-vdW and RPBE are single points on those structures. optB88-vdW is close kin to rev-vdW-DF2, so their agreement shows little, and RPBE has no dispersion, so it binds large fragments too weakly. A star marks what is adsorbed. Each fragment is alone in its cell on a clean face, where a film that grows is crowded and rough. Energies are electronic, with no zero-point energy unless they say so. The slab is Mo28Si56, with its lowest 42 atoms held, in a cell of 1.25 nm² by 22.5 Å, with a dipole correction. Its k-mesh is 2×2 shifted for structures and 3×3 for energies, which are extrapolated from a Gaussian smearing of 0.2 eV. Each energy had a search for lower electronic states. rev-vdW-DF2's also tested for a magnet, and the other methods have spin only where it found one. Wavenumbers are with the slab held still, so by the reduced mass the stretch of a bond to one of its atoms is too low, by up to about half where that atom is much the lighter. Reactants and products are each at their lowest found, and apart, from runs that aren't among those timed here. Atoms count as bonded within 1.22 times the sum of their covalent radii plus 0.1 Å, and hollows of different stacking aren't told apart.", "search": "The learned potential PET-MAD began 18 scans and 40 guesses with the bonds half made, and refined the lowest, which it also tried at 24 other places. Another learned potential climbed from 32 copies of the lowest tops. DFT tried 3 of the lowest paths, and a lower one may exist. Moves between sites and conformers are taken to be faster than the step. One calculator jumped between all these structures, which is the likely cause of any warning on its trajectory's energy.", "known_errors": ["Against 15 barriers of small molecules on Ru, Rh, Ir and NiAl, derived from measurements (three are those of functionals that match molecular beams, one of them RPBE), the mean absolute error was 0.41 eV (46% of the mean size) in rev-vdW-DF2, 0.50 (55%) in r²SCAN+rVV10, 0.35 (39%) in optB88-vdW and 0.16 (18%) in RPBE. On average rev-vdW-DF2 put the 7 from the gas 0.56 eV (77%) too low, the 5 splittings on the surface 0.29 eV (31%) too low and the 3 recombinations 0.28 eV (22%) too high. In rev-vdW-DF2, 29 differences between them of over 0.2 eV (0.87 on average) were 58% off, and 86% had the right sign. So rev-vdW-DF2 missed our pass mark (0.2 eV and 25%, with differences under 50% off and 85% right in sign). RPBE met it. Trends between faces are barely tested. No measured case had a halogen, a precursor or a large ligand, or was on Mo or a silicide.", "In all 26 whole reactions that were checked against tabulated enthalpies (of metal halides, carbonyls and RuO₄), all four methods put the way from the gaseous precursor to the film too far uphill, by a mean 1.6 to 1.9 eV a molecule (47% to 57% of the mean size). Their spread doesn't show this error, and how it's shared among the steps is unknown.", "A random 162 steps were searched again on PET-MAD alone, about three times as hard and from another seed. In rev-vdW-DF2 its top was over 0.1 eV lower (about 14% of a typical barrier) in 24, and that much higher in 11. Only 10 of the lower ones were converged saddles that lead to the products, and those were at most 0.5 eV lower.", "As a test of the program alone, VASP made r²SCAN+rVV10 single points on the same structures for 1099 steps of smaller fragments without spin. Its barriers differed from our DFT code's by a mean 0.004 eV (0.6% of their mean size), and by at most 0.03."], "outcome": "The top is a saddle that was converged on DFT's forces, with a negative curvature along its mode. DFT relaxations from its two sides gave the structures before and after it. Those could stop at 0.05 eV/Å, so either may be a shelf and no true minimum.", "top_above_the_reactants_eV": {"rev-vdW-DF2": 0.56, "r²SCAN+rVV10": 0.56, "optB88-vdW": 0.57, "RPBE": 0.57, "range": "0.01 eV, 2% of their mean size (0.01 eV without RPBE)"}, "reaction_energy_eV": {"rev-vdW-DF2": 0.29, "r²SCAN+rVV10": 0.29, "optB88-vdW": 0.26, "RPBE": 0.21, "range": "0.08 eV, 30% of their mean size (0.03 eV without RPBE)", "signs": "agree"}, "rates": {"about": "By transition-state theory, at kT/h over the highest in free energy of the top and the two sides, with no tunnelling, diffusion or count of equivalent paths. Where two fragments meet, a constant is per site, and is to be multiplied by both coverages. The adsorbate's atoms vibrate harmonically on a rigid slab, with imaginary modes and those under 50 cm⁻¹ raised to that, which understates the entropy of what is loosely bound.", "°C": [200, 300, 400], "forward": {"rev-vdW-DF2_zero_point_change_to_the_top_eV": -0.01, "rev-vdW-DF2_prefactor_over_the_top_at_300_°C_per_s": "2.0e+12", "log10_rate_constant_per_s": {"rev-vdW-DF2": [6.4, 7.4, 8.1], "r²SCAN+rVV10": [6.4, 7.4, 8.1], "optB88-vdW": [6.3, 7.3, 8.1], "RPBE": [6.3, 7.4, 8.1], "range": [0.1, 0.1, 0.0], "range_without_RPBE": [0.1, 0.1, 0.0]}}, "backward": {"rev-vdW-DF2_zero_point_change_to_the_top_eV": 0.0, "rev-vdW-DF2_prefactor_over_the_top_at_300_°C_per_s": "1.8e+12", "log10_rate_constant_per_s": {"rev-vdW-DF2": [9.4, 9.9, 10.3], "r²SCAN+rVV10": [9.4, 9.9, 10.3], "optB88-vdW": [8.9, 9.5, 9.9], "RPBE": [8.5, 9.1, 9.6], "range": [0.9, 0.8, 0.7], "range_without_RPBE": [0.5, 0.4, 0.4]}}}, "in_rev-vdW-DF2": {"apart": {"MoI3*": "Mo to 3 Mo and 4 Si; I to 1 Mo (×3)", "MoI2*": "Mo to 2 Mo and 2 Si; I to 1 Mo (×2)", "I*": "I to 1 Mo"}, "along_the_path": {"before": {"eV_against_the_top_on_the_structures_mesh": -0.45, "parting_Mo1–I3_Å": 2.98, "bonded": "Mo to 2 Mo and 2 Si; I to 1 Mo (×3)"}, "top": {"eV_against_the_top_on_the_structures_mesh": 0.0, "parting_Mo1–I3_Å": 5.69, "bonded": "Mo to 2 Mo and 2 Si; I to 1 Mo (×2); I to 1 Mo and 2 Si"}, "after": {"eV_against_the_top_on_the_structures_mesh": -0.34, "parting_Mo1–I3_Å": 6.3, "bonded": "Mo to 2 Mo and 2 Si; I to 1 Mo (×3)"}}, "at_the_top": {"bonds_to_the_slab_Å": {"Mo1–Si(s)": [2.34, 2.34], "Mo1–Mo(s)": [2.61, 3.22], "I2–Mo(s)": [2.87], "I3–Si(s)": [2.86, 2.93], "I3–Mo(s)": [3.01], "I4–Mo(s)": [2.98]}, "own_bonds_Å": {"Mo1–I2": 2.74, "Mo1–I4": 2.72}, "bader_charge_e": -0.87, "bader_charges_e": {"Mo1": 0.26, "I2": -0.4, "I3": -0.34, "I4": -0.41}, "work_function_eV": {"clean": 4.45, "with_it": 4.61}, "d_band_centre_of_the_bonded_atoms_when_clean_eV": -0.11, "largest_move_of_a_slab_atom_Å": 0.27, "wavenumbers_cm-1": "18 31 33 37 52 73 91 94 123 172 204 234", "structure_Å": "Mo1 0.00 0.00 1.80; I2 2.41 0.80 2.84; I3 -0.64 5.63 2.36; I4 -2.36 -0.77 2.90; Si(s) -0.07 1.58 0.07; Si(s) 0.90 -1.36 0.12; Mo(s) 2.51 0.86 -0.03; Mo(s) -1.76 -0.64 -0.01; Si(s) 0.89 5.79 -0.13; Si(s) -1.87 6.33 -0.13; Mo(s) -0.93 3.90 -0.10"}}, "doubts": ["Some of these results are doubtful; see the notes after them."], "notes_on_the_results": {"doubts": ["On a rigid slab the saddle has no imaginary mode, so its lowest one is left out of the rates."]}, "run_times": ["a search for a fragment's poses with the learned potential PET-MAD (88 atoms): 559 s on 16 vCPUs (Intel Xeon).", "a search for a step's saddles with the learned potential PET-MAD (88 atoms): 384 s on 16 vCPUs (Intel Xeon).", "rev-vdW-DF2 search for a saddle and its ends in our DFT code, with the learned potential PET-MAD choosing the steps, 2 runs (88 atoms): 458 to 1,878 s each on 16 vCPUs (AMD EPYC, Intel Xeon).", "rev-vdW-DF2 relaxation of a slab in our DFT code (84 atoms): 23 s on 16 vCPUs (AMD EPYC).", "rev-vdW-DF2 single point on a slab in our DFT code, with a search for lower electronic states, 3 runs (84 to 88 atoms): 35 to 638 s each on 16 vCPUs (AMD EPYC, Intel Xeon).", "r²SCAN+rVV10 single point on a slab in our DFT code, with a search for lower electronic states, 2 runs (84 to 88 atoms): 251 to 369 s each on 16 vCPUs (AMD EPYC, Intel Xeon).", "optB88-vdW single point on a slab in our DFT code, with a search for lower electronic states, 2 runs (84 to 88 atoms): 63 to 84 s each on 16 vCPUs (Intel Xeon).", "RPBE single point on a slab in our DFT code, with a search for lower electronic states, 2 runs (84 to 88 atoms): 41 to 101 s each on 16 vCPUs (Intel Xeon).", "searches for saddles and their ends with a learned potential, and not DFT (88 atoms): 23 s on one shared H100.", "rev-vdW-DF2 force constants of an adsorbate by finite differences in our DFT code (88 atoms): 913 s on 16 vCPUs (Intel Xeon)."]}